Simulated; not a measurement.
{"material": "amorphous SiO₂/largely crystalline HfO₂ with an oxide layer of 50% La and 50% Y", "family": "dipole layers between amorphous silica and largely crystalline hafnia", "design": {"dopant": "Y", "codopant": "La", "share": 50}, "added_cations_1e14_per_cm2": {"La": 3.63, "Y": 3.63}, "method": "Learned potentials made this structure. NEP89 quenched the two films, and PET-MAD relaxed them, and then, with every mass set to 25 u, melted the middle of the stack at 5000 K, held it at 3200 K for 4.5 ps, cooled it to 1400 K in 9 ps and then to 100 K, and relaxed it. r²SCAN at 500 eV (PAW, Γ point, dipole correction) then relaxed it for up to 12 steps, towards 0.12 eV/Å. Atoms tagged 0 stayed where the potentials put them, and those tagged 2 moved as one body. The undoped stacks' and crystalline oxides' values were calculated beforehand in the DFT code, with the same PAW files. A threshold shift is the vacuum step of a blank, which is the same stack with a layer of HfO₂, less this stack's.", "check_against_measurements": "This method missed its check: for six elements, differences between mean shifts were 0.32 V off, where 0.25 was allowed and predicting no change gives 0.44. That supports a large change's direction, and not its size. The other quantities are unchecked. Measured with Y alone, in other stacks: −0.14 V for 0.1 nm of its oxide, and −0.22 V for 0.7 nm (Zheng et al., IEEE Transactions on Electron Devices, 2022).", "limits": "There is no silicon channel, gate metal or fixed charge, and the layer was put at the interface by hand. The potentials have no explicit long-range electrostatics. PET-MAD's energies favour large dipoles more than r²SCAN's do, so it probably exaggerates differences between layers. The slab's free faces can set its gap. The melt's height is fixed by an assumed volume for each oxide, which the added thickness mostly repeats.", "note": "This is one small glass. Its step scatters from glass to glass by 0.6 to 1.2 V, depending on the layer, so only the mean of many is a prediction. A state's shares are as the DFT code divides it among the atoms, and another division would give other shares.", "zero_of_the_shifts": "The blank only adds HfO₂ to HfO₂, which should shift nothing, yet its vacuum step lies 0.26 ± 0.05 V from that of the stack with no layer, for an unknown cause. So the zero of these shifts is unsure by about that much, and those from the blank were mostly more negative than the measured ones.", "threshold_shift_of_all_cells_V": {"mean": -0.47, "standard_error": 0.073, "cells": 127, "mean_from_the_stack_with_no_layer": -0.209}, "r2SCAN": {"vacuum_step_hafnia_less_silica_eV": 0.583, "slab_gap_eV": 3.323, "highest_filled_state_shares": {"O": 0.96, "Si": 0.0, "Hf": 0.04, "Y": 0.0, "La": 0.0}, "lowest_empty_state_shares": {"O": 0.59, "Si": 0.17, "Hf": 0.0, "Y": 0.02, "La": 0.22}, "threshold_shift_V": -1.998, "largest_force_left_eV_per_angstrom": 0.201, "dopants": {"La": {"effective_coordination_number": 3.81, "oxygen_bond_angstrom": 2.34, "share_of_its_oxygens_on_Si": 0.43, "share_of_its_oxygens_on_Hf": 0.57}, "Y": {"effective_coordination_number": 4.67, "oxygen_bond_angstrom": 2.224, "share_of_its_oxygens_on_Si": 0.56, "share_of_its_oxygens_on_Hf": 0.44}}, "Si_O_Si_bridges": 41, "oxygens_on_one_Si": 14, "O_O_bonds": 0}, "structure_from_the_learned_potentials": {"cell_angstrom": [10.5, 10.5, 29.0], "elements": "O O O O O Si Si O Si Si Si O Si Si O O O Si O Si Si O O Si Si Si O O O O O Si O O O O O O O O Si O O O Si O O O O O O O O Si O O O Si Si O Si Si Si O Si O Si O O O O O Hf O O O Hf O Hf O O O O O O O Hf O O O Hf Hf O O O O Hf O O O O O O Hf Hf O Hf O Hf O O Hf O O Hf Hf O O Hf O Hf O Hf O Hf O Hf O O Hf O Hf O O Hf O O O O O O O Hf Hf Y O La Y Y O O O La Y O O O O O La La O O O", "tags": "10101100000011110010110100110001001100111010000101011100101101001011011021122222121211221221222121211111111222211122211221121112221212122121121111111111111111111111", "positions_angstrom": [[10.048, 6.974, 9.907], [6.463, 9.793, 5.133], [8.388, 9.943, 14.019], [7.145, 3.904, 5.514], [5.59, 2.183, 13.16], [9.359, 0.626, 8.9], [5.062, 9.721, 5.971], [4.737, 3.018, 6.057], [2.286, 0.317, 6.051], [1.471, 7.931, 7.32], [6.609, 5.971, 8.406], [3.157, 4.156, 7.787], [0.253, 2.429, 14.88], [0.173, 5.629, 10.558], [1.447, 8.249, 8.922], [4.466, 2.812, 15.593], [5.326, 6.929, 8.032], [5.747, 4.28, 6.249], [0.269, 5.8, 12.159], [3.699, 2.698, 7.247], [0.293, 8.442, 10.031], [4.79, 3.813, 10.612], [3.79, 0.089, 5.415], [5.386, 3.405, 14.347], [8.681, 3.822, 6.082], [6.807, 9.943, 8.401], [9.945, 9.794, 9.664], [5.236, 7.332, 11.604], [4.597, 8.189, 5.862], [6.177, 4.528, 7.8], [0.676, 4.201, 8.426], [4.167, 2.432, 10.053], [8.748, 3.639, 7.702], [8.982, 10.395, 5.194], [1.197, 3.768, 14.912], [6.909, 6.333, 9.978], [1.889, 9.407, 6.763], [8.011, 6.479, 7.686], [9.791, 2.042, 9.613], [7.724, 0.683, 8.914], [2.146, 4.126, 9.079], [4.516, 2.015, 8.466], [5.937, 10.099, 12.782], [9.978, 0.842, 7.41], [9.97, 1.032, 5.794], [5.452, 10.163, 7.51], [8.366, 7.775, 5.371], [2.52, 2.806, 9.942], [2.732, 6.909, 7.068], [9.675, 2.808, 13.696], [0.962, 0.732, 5.187], [8.049, 0.724, 11.785], [4.45, 1.171, 11.058], [1.045, 7.18, 12.711], [9.45, 2.54, 5.435], [2.49, 1.681, 6.924], [9.844, 2.421, 16.256], [7.912, 9.303, 5.712], [6.535, 7.785, 10.774], [6.421, 8.965, 9.632], [9.066, 6.73, 6.426], [7.573, 9.903, 12.604], [4.341, 6.862, 6.722], [4.889, 5.607, 5.817], [4.827, 0.804, 12.636], [9.337, 5.275, 5.744], [9.784, 3.514, 8.927], [1.096, 1.074, 14.768], [0.046, 7.358, 6.756], [1.838, 5.351, 10.192], [9.566, 4.44, 10.287], [7.828, 9.237, 7.346], [9.508, 9.528, 22.327], [1.469, 5.987, 19.886], [9.696, 9.687, 16.509], [0.121, 0.778, 22.047], [6.84, 7.777, 23.418], [5.688, 2.528, 23.857], [4.249, 2.526, 22.337], [2.88, 9.519, 23.799], [9.206, 9.535, 20.144], [0.436, 6.028, 23.863], [1.287, 4.112, 18.063], [5.689, 6.031, 23.857], [3.833, 4.144, 18.192], [3.836, 0.917, 18.079], [6.84, 4.278, 23.423], [2.879, 6.022, 23.811], [1.434, 9.59, 20.0], [0.122, 4.276, 22.05], [9.506, 2.528, 22.33], [2.539, 7.844, 19.73], [2.843, 0.776, 21.852], [5.369, 4.276, 22.041], [2.88, 2.518, 23.816], [1.103, 0.782, 18.104], [9.507, 6.028, 22.326], [3.991, 2.519, 20.188], [0.437, 2.525, 23.867], [9.23, 2.579, 20.156], [9.14, 7.657, 18.23], [4.581, 4.649, 13.666], [9.208, 4.364, 18.178], [5.238, 2.577, 18.552], [0.01, 6.08, 18.455], [6.431, 0.916, 18.0], [10.421, 9.508, 18.469], [5.37, 7.774, 22.032], [4.251, 6.024, 22.336], [2.846, 7.764, 21.851], [8.127, 2.531, 23.795], [7.778, 7.757, 19.674], [6.345, 7.764, 18.066], [3.99, 5.997, 20.098], [1.588, 7.773, 23.436], [1.587, 4.273, 23.443], [8.096, 4.278, 21.838], [9.23, 6.0, 20.201], [5.159, 6.072, 18.377], [8.096, 0.782, 21.838], [6.837, 0.778, 23.42], [6.691, 6.044, 19.892], [2.53, 0.779, 19.699], [8.127, 9.528, 23.788], [2.539, 4.226, 19.768], [1.412, 2.505, 19.981], [7.75, 0.804, 19.783], [2.844, 4.265, 21.859], [0.438, 9.525, 23.864], [4.253, 9.524, 22.329], [1.118, 7.872, 18.253], [1.589, 0.774, 23.438], [3.982, 9.62, 20.124], [0.124, 7.778, 22.042], [7.834, 4.341, 19.685], [5.689, 9.528, 23.85], [8.128, 6.032, 23.79], [3.854, 7.904, 18.233], [8.098, 7.776, 21.835], [6.674, 2.549, 19.99], [6.339, 4.277, 18.143], [5.367, 0.778, 22.035], [10.432, 2.536, 18.453], [5.173, 9.504, 18.333], [3.253, 0.652, 15.762], [9.033, 0.881, 18.27], [8.008, 0.693, 16.176], [0.276, 9.495, 14.765], [2.733, 4.577, 16.318], [5.005, 9.724, 16.244], [3.656, 0.426, 13.62], [7.672, 8.44, 11.797], [7.898, 2.82, 12.331], [4.055, 5.565, 11.82], [0.598, 5.954, 16.427], [6.996, 3.675, 14.484], [0.136, 7.439, 14.003], [2.588, 6.862, 12.98], [2.318, 9.152, 15.462], [4.111, 7.949, 15.079], [9.826, 5.285, 14.973], [0.842, 8.402, 11.58], [6.682, 9.563, 19.794], [4.285, 6.085, 16.406]]}, "structure_after_r2SCAN": {"cell_angstrom": [10.5, 10.5, 29.0], "elements": "O O O O O Si Si O Si Si Si O Si Si O O O Si O Si Si O O Si Si Si O O O O O Si O O O O O O O O Si O O O Si O O O O O O O O Si O O O Si Si O Si Si Si O Si O Si O O O O O Hf O O O Hf O Hf O O O O O O O Hf O O O Hf Hf O O O O Hf O O O O O O Hf Hf O Hf O Hf O O Hf O O Hf Hf O O Hf O Hf O Hf O Hf O Hf O O Hf O Hf O O Hf O O O O O O O Hf Hf Y O La Y Y O O O La Y O O O O O La La O O O", "tags": "10101100000011110010110100110001001100111010000101011100101101001011011021122222121211221221222121211111111222211122211221121112221212122121121111111111111111111111", "positions_angstrom": [[10.021, 7.029, 9.838], [6.463, 9.793, 5.133], [8.332, 10.202, 13.788], [7.145, 3.904, 5.514], [5.87, 2.281, 13.158], [9.338, 0.651, 8.897], [5.062, 9.721, 5.971], [4.737, 3.018, 6.057], [2.286, 0.317, 6.051], [1.471, 7.931, 7.32], [6.609, 5.971, 8.406], [3.157, 4.156, 7.787], [0.314, 2.896, 14.439], [0.136, 5.699, 10.53], [1.46, 8.266, 8.901], [4.948, 3.052, 15.578], [5.326, 6.929, 8.032], [5.747, 4.28, 6.249], [0.201, 5.895, 12.107], [3.699, 2.698, 7.247], [0.296, 8.477, 9.992], [4.65, 4.032, 10.449], [3.79, 0.089, 5.415], [5.618, 3.625, 14.225], [8.681, 3.822, 6.082], [6.807, 9.943, 8.401], [9.933, 9.82, 9.63], [5.129, 7.42, 11.541], [4.597, 8.189, 5.862], [6.177, 4.528, 7.8], [0.676, 4.201, 8.426], [4.167, 2.559, 10.003], [8.748, 3.639, 7.702], [8.982, 10.395, 5.194], [1.343, 4.137, 14.542], [6.89, 6.35, 9.979], [1.889, 9.407, 6.763], [8.011, 6.479, 7.686], [9.76, 2.075, 9.61], [7.708, 0.719, 8.829], [2.148, 4.146, 9.088], [4.516, 2.015, 8.466], [5.864, 10.189, 12.687], [9.978, 0.842, 7.41], [9.97, 1.032, 5.794], [5.452, 10.163, 7.51], [8.366, 7.775, 5.371], [2.496, 2.796, 9.914], [2.732, 6.909, 7.068], [9.758, 3.173, 13.213], [0.962, 0.732, 5.187], [7.92, 0.792, 11.499], [4.66, 1.39, 10.993], [0.898, 7.28, 12.716], [9.45, 2.54, 5.435], [2.49, 1.681, 6.924], [9.819, 3.07, 15.769], [7.912, 9.303, 5.712], [6.477, 7.805, 10.756], [6.4, 8.972, 9.605], [9.066, 6.73, 6.426], [7.506, 10.027, 12.421], [4.341, 6.862, 6.722], [4.889, 5.607, 5.817], [4.93, 1.041, 12.573], [9.337, 5.275, 5.744], [9.791, 3.539, 8.915], [1.0, 1.464, 14.352], [0.046, 7.358, 6.756], [1.8, 5.383, 10.168], [9.528, 4.503, 10.23], [7.828, 9.237, 7.346], [9.396, 10.216, 21.794], [1.386, 6.678, 19.405], [9.653, 10.356, 16.086], [0.009, 1.466, 21.515], [6.728, 8.466, 22.886], [5.576, 3.216, 23.325], [4.137, 3.214, 21.805], [2.768, 10.208, 23.267], [9.097, 10.228, 19.648], [0.324, 6.716, 23.331], [1.124, 4.816, 17.643], [5.577, 6.719, 23.325], [3.684, 4.851, 17.57], [3.775, 1.496, 17.622], [6.729, 4.967, 22.891], [2.767, 6.711, 23.279], [1.343, 10.27, 19.484], [0.01, 4.964, 21.518], [9.394, 3.216, 21.797], [2.454, 8.506, 19.223], [2.731, 1.464, 21.32], [5.257, 4.964, 21.509], [2.768, 3.207, 23.284], [1.08, 1.464, 17.555], [9.395, 6.716, 21.794], [3.9, 3.224, 19.594], [0.325, 3.214, 23.334], [9.127, 3.309, 19.614], [9.062, 8.37, 17.768], [4.67, 4.678, 13.454], [9.028, 5.067, 17.523], [5.126, 3.249, 17.855], [-0.076, 6.792, 18.007], [6.374, 1.483, 17.522], [10.333, 10.176, 18.016], [5.258, 8.462, 21.499], [4.14, 6.712, 21.804], [2.734, 8.452, 21.319], [8.015, 3.22, 23.263], [7.663, 8.422, 19.175], [6.284, 8.424, 17.542], [3.894, 6.636, 19.563], [1.477, 8.462, 22.904], [1.475, 4.961, 22.91], [7.984, 4.966, 21.306], [9.112, 6.632, 19.658], [5.057, 6.741, 17.821], [7.984, 1.47, 21.306], [6.725, 1.467, 22.888], [6.571, 6.698, 19.356], [2.465, 1.45, 19.208], [8.016, 10.217, 23.255], [2.477, 4.896, 19.241], [1.319, 3.151, 19.491], [7.634, 1.475, 19.264], [2.732, 4.954, 21.326], [0.326, 10.214, 23.332], [4.141, 10.212, 21.797], [1.039, 8.536, 17.735], [1.477, 1.462, 22.906], [3.88, 10.27, 19.629], [0.012, 8.467, 21.51], [7.695, 5.004, 19.134], [5.577, 10.216, 23.318], [8.016, 6.72, 23.258], [3.779, 8.53, 17.746], [7.986, 8.464, 21.303], [6.566, 3.237, 19.347], [6.249, 4.978, 17.533], [5.255, 1.466, 21.503], [10.391, 3.168, 17.988], [5.1, 10.144, 17.874], [3.029, 1.114, 15.501], [8.979, 1.55, 17.795], [7.895, 1.236, 15.727], [0.184, 9.843, 14.387], [2.398, 5.545, 15.82], [4.92, 10.33, 15.809], [3.629, 0.828, 13.403], [7.59, 8.481, 11.774], [7.989, 2.965, 11.97], [3.896, 5.677, 11.805], [0.378, 6.52, 15.992], [7.204, 4.041, 14.23], [-0.17, 7.776, 13.763], [2.424, 6.903, 13.104], [2.229, 9.606, 15.074], [4.163, 8.634, 14.513], [9.236, 5.398, 15.122], [0.917, 8.45, 11.486], [6.584, 10.21, 19.337], [4.271, 6.769, 15.82]]}, "run_times": ["melt and quench of 2 cells with the learned potential PET-MAD, 64 runs (164 atoms): 2,555 to 6,030 s each on 4 vCPUs (AMD EPYC, Intel Xeon).", "r²SCAN relaxation, 128 runs (164 atoms): 91 to 1,056 s each on 16 vCPUs (AMD EPYC, Intel Xeon).", "HSE06 single point, 4 runs (164 atoms): 394 to 1,043 s each on 16 vCPUs (AMD EPYC, Intel Xeon)."]}